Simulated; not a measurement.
{"formula": "ScMn3Si2", "space_group": "P6/mmm", "property": "magnetic ground state among collinear orders", "method": {"name": "r²SCAN", "program": "dft", "known_error": "On metals of V to Ni other than oxides and halides in our tests, it told rightly whether a magnet has a net moment or is an antiferromagnet in 82 of 96, made strong magnets' net moments 14% too large on average, and gave moments to 13 of 22 that have no magnetic order. Its competing phases and elements may have used any of our builds. Put on one zero, their energies agreed within 0.13 meV per atom in nine of ten, but about one magnetic run in fifty ended in another state."}, "notes": ["The moments are spins alone, and a site's is that within a sphere whose radius is about 0.4 of its atom's shortest bond.", "Plain r²SCAN's moments in the antiferromagnetic metals that we tested were about right where the measured ones are large, but 1 to 2 μB too high where those are about 2 μB or less. Plain r²SCAN also gives moments, small or large, to many metals that have no magnetic order."], "caution": "Some of these results are doubtful; see the notes after them.", "structure": {"cell": {"a": 5.167, "c": 3.818}, "sites": [["Sc", "1a", 0, 0, 0], ["Mn", "3g", 0.5, 0, 0.5], ["Si", "2c", "1/3", "2/3", 0]], "relaxed_in": "r²SCAN", "starting_structure": "a calculated one from the Alexandria database"}, "values": {"magnetic_order": "antiferromagnetic", "kind_of_order_is_decided_in_this_method": true, "net_moment_μB_per_formula_unit": 0.0, "site_moments_μB": {"Sc": [0.09, -0.09], "Mn": [2.92, -2.92, 2.66, -2.66], "Si": [0.04, -0.04]}, "list_of_orders": [{"order": "the ground state's order (spins opposed in 2/3 of the Mn–Mn pairs at 2.57 Å, none at 3.78 Å and 1/3 at 4.45 Å)", "energy_meV_per_magnetic_atom": -43}, {"order": "parallel spins", "energy_meV_per_magnetic_atom": 0}, {"order": "spins opposed in 1/3 of the Mn–Mn pairs at 2.57 Å, none at 3.78 Å and 2/3 at 4.45 Å", "energy_meV_per_magnetic_atom": 9.1}, {"order": "spins opposed in 2/3 of the Mn–Mn pairs at 2.57 Å, none at 3.78 Å and 2/3 at 4.45 Å", "energy_meV_per_magnetic_atom": 55}]}, "ground_state": {"method": "r²SCAN", "program": "dft", "energy_above_hull_meV_per_atom": 89}, "notes_on_the_results": {"notes": ["By their coarse meshes of k-points, the list's energies can be several meV off.", "Spins are opposed in 2/3 of the Mn–Mn pairs at 2.58 Å. The spins form (110) layers 1.3 Å apart, two up and two down.", "This is the lowest state found from 15 collinear starts. The list's distances and energies, per Mn, are from rougher runs with fewer k-points, on the structure relaxed from parallel spins. With the two compared states relaxed and with the full k-points, this state lies 60 meV per Mn below parallel spins. The list leaves out further states, from +58 up.", "By our own fit to the orders' energies, the couplings compete. So a non-collinear order, which this search leaves out, is likely to be lower.", "In its magnetic order, a distortion strains the crystal by up to 0.8% and shifts atoms by up to 0.08 Å, which is averaged out in the structure that is given."]}}